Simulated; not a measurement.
{"material": "amorphous Al₆₁Ge₃₄B₅ oxide", "family": "silicate glasses and oxynitrides", "design": {"base": "Al", "second": "Ge", "second_percent": 34, "third": "B", "third_percent": 5, "fourth": null, "fourth_percent": 0, "nitrogen": 0}, "nominal_atomic_percent": {"Al": 22.85, "B": 1.87, "Ge": 12.73, "O": 62.55}, "method": "One cell of this glass, which learned potentials quenched from the melt and DFT then relaxed. One cell's values scatter about the glass's. Springs kept the hot anions from pairing. So fast a quench leaves more disorder than a real glass has, and the composition may really crystallise or unmix. VASP then calculated the cells in r²SCAN+rVV10 at one k-point, without spin. A cell counts as relaxed if no force is over 0.15 eV/Å. A learned potential proposes how the ions follow a strain or a field, and directions in which it slides are pinned. That can leave one cell's modulus a fifth too high. The moduli are Voigt's averages, an upper bound. Neighbours are counted within 1.32 times the cation's usual distance to its three nearest anions, and their means are over the cations. The mean bond length averages each kind of bond's median. The formation energy is from the elements' crystals and molecules, whose runs had their own cutoff and k-meshes, with no correction. The electrons' responses are plain r²SCAN's. The spectrum is of independent electrons on a finer mesh, with the empty bands raised by HSE06's shift. Tauc's line is fitted where α is 30,000 to 200,000 per cm, and no gap is given where it ends well below the cells' lowest transitions. The index is at 633 nm, from ε∞ in a finite field, with that spectrum's dispersion.", "check_against_measurements": {"summary": "Against measurements on dense films and bulk glasses of oxides and oxynitrides, this method's mean error, and its root-mean-square error in a change, were: density 1% low and 5% (45 cases); Young's modulus 18% low and 21% (29 cases); index 1% high and 3% (34 cases); dielectric constant κ 3% low and 37% (76 cases); Tauc gap 13% low and 23% (31 cases, and 1 with no value). Over amorphous materials of all sorts, they were 1% high and 2% for 50 bond lengths, and 1% high and 13% for 53 coordination numbers. No formation energy or thermal conductivity was compared.", "properties": {"density": {"bar": "met", "least_change_taken_as_resolved": "12%"}, "Young's modulus": {"bar": "missed, with an error in a change of 21% (23% among films), against a bar of 11% and 64% for predicting no change", "least_change_taken_as_resolved": "26%"}, "refractive index": {"bar": "missed, with an error in a change of 4.1% among films, against a bar of 3.5% and 19% for predicting no change", "least_change_taken_as_resolved": "7%"}, "dielectric constant κ": {"bar": "missed, with an error in a change of 37% (45% among films), against a bar of 15% and 90% for predicting no change", "least_change_taken_as_resolved": "45%"}, "Tauc gap": {"bar": "missed, with an error in a change of 23%, against a bar of 9% and 39% for predicting no change", "least_change_taken_as_resolved": "26%"}, "mean bond length": {"bar": "missed, with an error in a change of 2.7% among films, against a bar of 2% and 22% for predicting no change", "least_change_taken_as_resolved": "4%"}, "mean coordination number": {"bar": "missed, with an error in a change of 13% (15% among films), against a bar of 10% and 69% for predicting no change", "least_change_taken_as_resolved": "17%"}}}, "atoms_in_the_cell": {"Al": 22, "B": 2, "Ge": 12, "O": 60}, "density_g_per_cm3": 3.951, "youngs_modulus_gpa": 146.317, "mean_coordination": 4.75, "mean_bond_length_angstrom": 1.817, "formation_energy_ev_per_atom": -2.635, "static_dielectric_constant": 8.983, "refractive_index": 1.751, "tauc_gap_ev": 4.757, "bulk_modulus_gpa": 115.653, "shear_modulus_gpa": 56.75, "electronic_dielectric_constant": 3.012, "hse06_gap_between_levels_at_gamma_ev": 4.698, "failures": [], "structure_from_the_learned_potential": {"cubic_cell_side_angstrom": 10.103, "positions_angstrom": {"Al": [[0.26, 8.573, 5.376], [4.631, 1.054, 8.06], [7.571, 7.463, 5.529], [6.498, 6.825, 9.341], [3.923, 7.08, 1.704], [8.842, 2.647, 7.328], [7.13, 9.895, 0.467], [4.681, 1.069, 4.714], [4.803, 1.722, 1.393], [1.951, 9.698, 0.701], [1.197, 7.05, 2.664], [2.93, 4.638, 1.294], [5.811, 4.341, 2.598], [3.307, 8.206, 4.638], [7.256, 7.235, 2.204], [7.11, 0.692, 6.071], [9.722, 9.361, 2.359], [1.652, 1.685, 8.466], [9.441, 7.378, 0.325], [6.713, 2.835, 9.805], [8.879, 4.985, 2.404], [9.884, 5.387, 5.507]], "B": [[8.152, 4.804, 7.96], [2.382, 2.347, 0.838]], "Ge": [[1.567, 6.036, 8.476], [2.622, 2.698, 3.729], [2.586, 5.321, 5.399], [8.753, 9.397, 7.865], [2.018, 9.112, 7.624], [7.854, 3.08, 4.26], [9.169, 2.053, 1.529], [5.107, 6.096, 6.606], [1.101, 1.397, 5.662], [6.04, 9.309, 3.263], [3.976, 3.905, 8.734], [4.39, 8.226, 9.278]], "O": [[8.132, 0.938, 7.692], [5.579, 1.396, 9.516], [7.562, 8.981, 6.529], [0.671, 8.459, 1.146], [2.041, 8.495, 5.811], [9.644, 6.493, 2.051], [1.366, 2.45, 10.009], [5.536, 7.81, 2.298], [4.575, 9.359, 4.401], [5.841, 0.253, 1.776], [8.471, 1.903, 3.14], [5.648, 4.088, 8.983], [3.99, 4.815, 7.067], [7.977, 2.292, 5.807], [4.81, 6.649, 0.028], [7.284, 8.096, 3.926], [6.233, 3.587, 4.14], [5.342, 7.288, 7.833], [7.541, 5.945, 8.192], [6.139, 8.746, 9.567], [1.233, 5.837, 4.333], [8.997, 4.49, 4.156], [1.01, 2.859, 4.668], [2.12, 0.667, 6.958], [2.169, 6.172, 1.416], [2.547, 7.501, 8.313], [2.022, 3.22, 2.111], [3.402, 4.012, 4.639], [1.49, 10.064, 9.135], [1.355, 5.415, 6.759], [7.716, 6.835, 0.503], [9.969, 0.235, 5.271], [3.883, 9.533, 8.131], [2.845, 7.754, 3.069], [3.668, 3.146, 0.501], [3.379, 8.596, 0.615], [5.376, 1.165, 6.466], [7.976, 1.457, 0.332], [6.513, 0.6, 4.364], [2.769, 1.173, 4.705], [0.346, 8.416, 3.626], [0.17, 8.741, 7.276], [8.059, 9.032, 1.836], [4.328, 2.074, 3.169], [9.292, 3.748, 1.281], [8.973, 4.523, 6.857], [3.831, 6.645, 5.401], [6.517, 6.091, 5.662], [2.951, 1.051, 1.147], [4.346, 5.244, 2.218], [3.374, 2.348, 8.126], [6.11, 3.073, 1.378], [0.07, 6.356, 9.187], [8.029, 3.552, 8.66], [7.179, 5.478, 2.539], [8.677, 8.948, 9.51], [0.436, 2.281, 7.286], [9.272, 7.058, 5.591], [2.591, 4.881, 9.337], [0.272, 0.776, 1.76]]}}, "structure_relaxed_by_dft": {"cubic_cell_side_angstrom": 10.093, "positions_angstrom": {"Al": [[0.26, 8.563, 5.376], [4.627, 1.051, 8.044], [7.57, 7.448, 5.531], [6.496, 6.846, 9.336], [3.922, 7.075, 1.698], [8.828, 2.655, 7.324], [7.124, 9.888, 0.468], [4.68, 1.072, 4.7], [4.803, 1.723, 1.383], [1.944, 9.686, 0.706], [1.204, 7.035, 2.674], [2.92, 4.639, 1.28], [5.798, 4.334, 2.594], [3.31, 8.2, 4.634], [7.244, 7.221, 2.217], [7.108, 0.691, 6.062], [9.715, 9.352, 2.371], [1.64, 1.674, 8.451], [9.429, 7.373, 0.34], [6.714, 2.831, 9.791], [8.874, 4.983, 2.406], [9.882, 5.378, 5.499]], "B": [[8.146, 4.815, 7.96], [2.37, 2.34, 0.837]], "Ge": [[1.558, 6.028, 8.484], [2.622, 2.699, 3.724], [2.596, 5.305, 5.418], [8.744, 9.391, 7.869], [2.021, 9.1, 7.61], [7.843, 3.071, 4.25], [9.184, 2.055, 1.515], [5.109, 6.085, 6.601], [1.087, 1.401, 5.648], [6.048, 9.304, 3.255], [3.968, 3.893, 8.729], [4.375, 8.208, 9.26]], "O": [[8.12, 0.944, 7.69], [5.571, 1.397, 9.506], [7.558, 8.972, 6.521], [0.667, 8.451, 1.148], [2.04, 8.479, 5.806], [9.631, 6.495, 2.063], [1.354, 2.442, 9.995], [5.53, 7.803, 2.293], [4.58, 9.351, 4.401], [5.836, 0.26, 1.765], [8.477, 1.9, 3.127], [5.65, 4.069, 8.943], [3.965, 4.818, 7.062], [7.969, 2.293, 5.805], [4.805, 6.633, 0.022], [7.278, 8.074, 3.93], [6.216, 3.58, 4.137], [5.339, 7.294, 7.816], [7.532, 5.957, 8.197], [6.129, 8.747, 9.557], [1.242, 5.827, 4.335], [8.992, 4.487, 4.152], [1.01, 2.88, 4.67], [2.105, 0.669, 6.944], [2.156, 6.17, 1.408], [2.553, 7.485, 8.309], [2.015, 3.218, 2.101], [3.416, 4.004, 4.636], [1.489, 10.05, 9.128], [1.344, 5.406, 6.765], [7.705, 6.84, 0.515], [9.942, 0.232, 5.26], [3.876, 9.526, 8.111], [2.85, 7.744, 3.065], [3.667, 3.143, 0.494], [3.373, 8.588, 0.613], [5.371, 1.165, 6.453], [7.978, 1.457, 0.326], [6.52, 0.607, 4.355], [2.757, 1.161, 4.684], [0.359, 8.409, 3.628], [0.17, 8.732, 7.275], [8.049, 9.037, 1.85], [4.323, 2.071, 3.152], [9.287, 3.756, 1.271], [8.962, 4.527, 6.852], [3.838, 6.644, 5.397], [6.526, 6.066, 5.66], [2.951, 1.046, 1.142], [4.336, 5.236, 2.207], [3.36, 2.337, 8.114], [6.11, 3.078, 1.368], [0.052, 6.348, 9.184], [8.025, 3.557, 8.663], [7.171, 5.464, 2.538], [8.668, 8.942, 9.517], [0.43, 2.29, 7.28], [9.273, 7.051, 5.588], [2.582, 4.87, 9.343], [0.29, 0.768, 1.759]]}}, "run_times": ["melt and quench on the learned potential PET-MAD-S 1.6 (with VASP's single points, to correct its pressure), 6 runs (96 to 104 atoms): 7,726 to 10,232 s each on 4 vCPUs (AMD EPYC).", "r²SCAN+rVV10 relaxation in VASP, 6 runs (96 to 104 atoms): 420 to 774 s each on 16 vCPUs (AMD EPYC, Intel Xeon).", "r²SCAN response to a field in VASP, 4 runs (96 to 104 atoms): 414 to 2,269 s each on 16 vCPUs (AMD EPYC, Intel Xeon).", "r²SCAN+rVV10 force constants in VASP, 4 runs (96 to 104 atoms): 928 to 1,164 s each on 16 vCPUs (AMD EPYC).", "r²SCAN+rVV10 elastic constants in VASP, 6 runs (96 to 104 atoms): 1,244 to 1,826 s each on 16 vCPUs (AMD EPYC, Intel Xeon).", "HSE06 levels in VASP, 4 runs (96 to 104 atoms): 101 to 277 s each on 16 vCPUs (AMD EPYC, Intel Xeon).", "r²SCAN optical spectrum in VASP, 4 runs (96 to 104 atoms): 363 to 626 s each on 16 vCPUs (AMD EPYC, Intel Xeon)."]}